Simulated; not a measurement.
{"formula": "RuSb2", "space_group": "Pnnm", "property": "sound speeds, the Debye temperature, and rough estimates of the thermal conductivity", "method": {"name": "Christoffel's equation for sound, starting from the crystal as relaxed in optB86b-vdW", "program": "VASP 6.6.1", "run_in": "optB86b-vdW", "by_quantity": ["Debye temperature, longitudinal speed of sound, transverse speed of sound: optB86b-vdW, from the elastic constants"], "in_general": "The elastic constants, from strained cells in the ground state's own method, give the speeds and the Debye temperature. Cahill's model gives the conductivity of a glass, and Slack's formula a rough one for the crystal, with no scattering calculated and the anharmonicity guessed from Poisson's ratio. In our test on 51 measured crystals, with r²SCAN's elastic constants, Slack's was typically off by a factor of 2.6, either way. The ground state's own program gives the stresses. Our own scripts fit the elastic constants to them, and apply the published formulas."}, "values": {"longitudinal_sound_speed_of_a_polycrystal_in_km/s": 5.09, "shear_sound_speed_of_a_polycrystal_in_km/s": 3.01, "Debye_mean_of_the_sound_speeds_in_km/s": 3.3, "highest_sound_speed_in_any_direction_in_km/s": 5.77, "lowest_sound_speed_in_any_direction_in_km/s": 2.27, "acoustic_impedance_of_a_polycrystal_in_MRayl": 45.1, "Debye_temperature_from_the_elastic_constants_in_K": 353, "least_lattice_thermal_conductivity_at_300_K_by_Cahill's_model_in_W/(m_K)": 0.73, "lattice_thermal_conductivity_at_300_K_by_Slack's_formula_in_W/(m_K)": 23.3}, "structure": {"cell": {"a": 5.989, "b": 6.718, "c": 3.207}, "sites": [["Ru", "2a", 0, 0, 0], ["Sb", "4g", 0.182, 0.3575, 0]], "relaxed_in": "optB86b-vdW", "starting_structure": "a measured one from the Crystallography Open Database"}, "notes_on_the_results": {"notes": ["Sound, from the elastic constants by VASP's optB86b-vdW: in a polycrystal 5.09 km/s lengthwise and 3.01 in shear, from a bulk modulus of 122 GPa, a shear modulus of 80.5 GPa and a density of 8.87 g/cm³. Its acoustic impedance is 45.1 MRayl.", "The three waves' speeds in km/s are 5.14, 3.62 and 3.21 along a; 5.65, 3.62 and 2.27 along b; 4.76, 3.21 and 2.27 along c. Over all directions they range from 2.27 to 5.77.", "Debye temperature: 353 K, from a mean speed of 3.30 km/s, which is over the single crystal's directions and weights the slowest waves most.", "Cahill's model gives 0.73 W/(m K) at 300 K for the conductivity that its lattice would have as a glass, which is roughly the least that it could have.", "Slack's formula gives 23 W/(m K) at 300 K, for 6 atoms in the primitive cell and a Grüneisen parameter of 1.41, which is only guessed from Poisson's ratio, 0.23. No scattering of phonons was calculated."]}, "run_times": {"this_calculation": ["The learned potential PET-OMat, finite-difference Hessian to precondition DFT's relaxation, 6 runs (6 atoms): 9 to 12 s each on 4 vCPUs (Intel Xeon), summing to 61 s.", "VASP, optB86b-vdW relaxation in a fixed cell for the elastic constants, 6 runs (6 atoms, 2,520 k-points): from 9.5 min (2 steps) to 28 min (3 steps) on 16 vCPUs, summing to 1.8 h.", "Together these used 29 vCPU-hours."]}}